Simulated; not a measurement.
{"formula": "OsAs2", "space_group": "Pnnm", "property": "the gap and the moments in HISS, a hybrid with two range separations", "method": {"name": "a middle-range hybrid, starting from the crystal as relaxed in r²SCAN", "program": "dft", "run_in": "HISS", "in_general": "HISS has exact exchange only at middle range (Lucero et al., 2012). Spin–orbit coupling and zero-point motion are left out. Allowing for those, in our tests it usually beat HSE06 in main-group semiconductors above 1.5 eV (tetrahedral ones mostly within 0.3), copper and silver halides, and wide-gap ionic crystals, though there it stays too narrow. Narrower gaps were too wide, and transition-metal oxides' by up to 3 eV. The DFT code gives the levels and the moments, and our own scripts find the band edges among them.", "caveats": ["The authors of HISS fitted its three parameters partly to the band gaps of a small set of solids, and this crystal may have been among them."]}, "notes": ["The DFT code calculated the crystal as relaxed in r²SCAN, with no atom moved, in HISS, which has exact exchange only at middle range, on PBE: at most 36%, where two electrons are 0.8 Å apart, and none where they meet or are far apart."], "structure": {"cell": {"a": 5.42, "b": 6.208, "c": 3.041}, "sites": [["Os", "2a", 0, 0, 0], ["As", "4g", 0.171, 0.3664, 0]], "relaxed_in": "r²SCAN", "starting_structure": "a measured one from the Crystallography Open Database"}, "values": {"band_gap_by_HISS_in_eV": 1.57, "excess_of_the_least_direct_gap_over_the_band_gap_by_HISS_in_eV": 0.33}, "notes_on_the_results": {"notes": ["Band gap (HISS): 1.57 eV, indirect, from a point near k = (0, 0.37, 0.19) to a point near k = (0, 0, 0.21). The least direct gap is 1.91 eV, at a point near k = (0.01, 0.25, 0.22). r²SCAN's own gap is 0.80 eV, and its least direct gap is 1.06 eV. Here k is in the reciprocal axes of the conventional cell."]}, "run_times": {"this_calculation": ["HISS single point with band energies (6 atoms, 180 k-points, bands at 9 k-points): 2.8 min on 16 vCPUs (Intel Xeon)."]}}